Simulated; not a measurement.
{"formula": "Rb2CdZn2O4", "space_group": "C2/m", "property": "electric field gradients and quadrupole couplings", "method": {"name": "r²SCAN", "program": "dft", "known_error": "In our tests on 74 crystals, 83 quadrupole couplings of various elements lay typically 10% from the measured ones, and within 25% four times in five, though small ones can be far off."}, "notes": ["The gradients are for atoms at rest. Vzz is the tensor's principal value of largest size. A coupling is the size of eQVzz/h, for the isotope's tabulated quadrupole moment Q (Stone, IAEA, INDC(NDS)-0833, 2021). A site's number counts its element's sites in the structure's order.", "The remaining notes are on the crystal's structure and ground state.", "The gap of an oxide of Zn, Cd, In or tetravalent Sn in r²SCAN is often half the real one."], "caution": "Some of these results are doubtful; see the notes after them.", "values": {"sites": {"Rb": {"Vzz_1e21_V_per_m2": 3.9, "asymmetry": 0.96, "isotope": "87Rb", "quadrupole_coupling_size_MHz": 12.6, "highest_NQR_line_MHz": 7.18}, "Cd": {"Vzz_1e21_V_per_m2": 24.8, "asymmetry": 0.2}, "Zn": {"Vzz_1e21_V_per_m2": 6.62, "asymmetry": 0.29, "Vzz_axis": "at 90° to its shortest bond (to O)", "isotope": "67Zn", "quadrupole_coupling_size_MHz": 19.5, "highest_NQR_line_MHz": 5.76}, "O1": {"Vzz_1e21_V_per_m2": 3.27, "asymmetry": 0.74, "isotope": "17O", "quadrupole_coupling_size_MHz": 2.02, "highest_NQR_line_MHz": 0.558}, "O2": {"Vzz_1e21_V_per_m2": 2.2, "asymmetry": 0.98, "isotope": "17O", "quadrupole_coupling_size_MHz": 1.36, "highest_NQR_line_MHz": 0.361}}}, "structure": {"cell": {"a": 13.864, "b": 3.394, "c": 6.435, "beta": 107.38}, "sites": [["Rb", "4i", 0.1257, 0, 0.5286], ["Cd", "2a", 0, 0, 0], ["Zn", "4i", 0.3276, 0, 1.0019], ["O", "4i", 0.2152, 0, 0.1601], ["O", "4i", 0.464, 0, 0.2006]], "relaxed_in": "r²SCAN", "starting_structure": "a calculated one from the Alexandria database"}, "ground_state": {"method": "r²SCAN", "program": "dft", "energy_above_hull_meV_per_atom": 13, "magnetic_order": "none"}, "notes_on_the_results": {"notes": ["Where the asymmetry is near 1, Vzz's sign and axis say little."]}, "run_times": {"this_property": ["r²SCAN single point with electric field gradients (9 atoms, 288 k-points): 24 s on 4 vCPUs (Intel Xeon)."]}}